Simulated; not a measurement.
{"formula": "Rb3NaAu2Sb2", "space_group": "Pm", "property": "Mössbauer parameters", "of": {"nucleus": "121Sb"}, "method": {"name": "r²SCAN+rVV10", "program": "dft", "known_error": "In our tests its isomer shifts missed 16 measured ones by 0.5 mm/s on average, and its quadrupole couplings missed 83 measured ones of various elements, three of them Sb's, by 10% in the median."}, "notes": ["The parameters are for atoms at rest. Velocities are for the γ ray of 37.13 keV. The coupling is eQVzz, for the ground level's tabulated quadrupole moment Q of −543 mb (Stone, IAEA, INDC(NDS)-0833, 2021). A site's number counts its element's sites in the structure's order.", "The isomer shift is against InSb, from the density at the nucleus by a straight line that is fitted to the measured shifts of 16 sites. In our tests that line put InSb itself at +0.47 mm/s, and not at zero. How well it ranks similar crystals hasn't been tested.", "Spin–orbit coupling is left out, which can move the gradients at and beside Au and Sb. In our tests it moved some heavy elements' by next to nothing, and Bi's in Bi₂Se₃ by over half.", "Where the asymmetry is near 1, the signs and Vzz's axis say little.", "The remaining notes are on the crystal's structure and ground state.", "Without spin–orbit coupling, a narrow gap in r²SCAN+rVV10 of a compound of Sb, Te, Hg or Tl can be too wide as well as too narrow."], "caution": "Some of these results are doubtful; see the notes after them.", "values": {"sites": {"Sb1": {"isomer_shift_mm_per_s": 0.9, "quadrupole_coupling_mm_per_s": 7.82, "Vzz_1e21_V_per_m2": -17.8, "asymmetry": 0.41, "Vzz_axis": "at 86° to its shortest bond (to Au)"}, "Sb2": {"isomer_shift_mm_per_s": 0.89, "quadrupole_coupling_mm_per_s": 3.04, "Vzz_1e21_V_per_m2": 6.94, "asymmetry": 0.98}}, "mean_isomer_shift_mm_per_s": 0.89}, "structure": {"cell": {"a": 6.261, "b": 6.495, "c": 6.967, "beta": 107.13}, "sites": [["Rb", "1a", 0, 0, 0], ["Rb", "1a", 0.3713, 0, 0.6853], ["Rb", "1b", 0.0696, 0.5, 0.3126], ["Na", "1b", 0.7129, 0.5, 0.6291], ["Au", "2c", 0.5314, 0.2508, 0.1733], ["Sb", "1a", 0.7909, 0, 0.4424], ["Sb", "1b", 0.3089, 0.5, 0.8789]], "relaxed_in": "r²SCAN+rVV10", "starting_structure": "a calculated one from the Open Quantum Materials Database"}, "ground_state": {"method": "r²SCAN+rVV10", "program": "dft", "energy_above_hull_meV_per_atom": 27, "magnetic_order": "none"}, "notes_on_the_results": {"notes": ["At Sb2 the asymmetry is so near 1 that the quadrupole coupling and Vzz have no sign.", "By Löwdin's projections, Sb1's valence shell holds 1.74 s and 4.39 p electrons, of which the p orbital along the axis of Vzz holds 1.64 electrons, and the two across it 1.38 each on average; Sb2's valence shell holds 1.74 s and 4.37 p electrons, of which the p orbital along the axis of Vzz holds 1.58 electrons, and the two across it 1.39 each on average. These counts move charge from anions to cations, so they compare only between sites with like neighbours, and to about 0.03 electron. In our tests such counts followed large changes of a gradient, but not always those of about 10%. In a few test crystals an s electron was worth about −19 mm/s of shift, and a p electron +1."]}, "run_times": {"this_property": ["r²SCAN+rVV10 single point with electric field gradients (8 atoms, 150 k-points): 56 s on 4 vCPUs (Intel Xeon).", "r²SCAN+rVV10 single point (8 atoms, 150 k-points): 65 s on 4 vCPUs (Intel Xeon).", "Together these used 8.1 vCPU-minutes."]}}